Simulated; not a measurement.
{"material": "amorphous SiO₂/largely crystalline HfO₂ with an oxide layer of 50% La and 50% Mg", "family": "dipole layers between amorphous silica and largely crystalline hafnia", "design": {"dopant": "La", "codopant": "Mg", "share": 50}, "added_cations_1e14_per_cm2": {"La": 3.63, "Mg": 3.63}, "method": "Learned potentials made this structure. NEP89 quenched the two films, and PET-MAD relaxed them, and then, with every mass set to 25 u, melted the middle of the stack at 5000 K, held it at 3200 K for 4.5 ps, cooled it to 1400 K in 9 ps and then to 100 K, and relaxed it. r²SCAN at 500 eV (PAW, Γ point, dipole correction) then relaxed it for up to 12 steps, towards 0.12 eV/Å. Atoms tagged 0 stayed where the potentials put them, and those tagged 2 moved as one body. The undoped stacks' and crystalline oxides' values were calculated beforehand in the DFT code, with the same PAW files. A threshold shift is the vacuum step of a blank, which is the same stack with a layer of HfO₂, less this stack's.", "check_against_measurements": "This method missed its check: for six elements, differences between mean shifts were 0.32 V off, where 0.25 was allowed and predicting no change gives 0.44. That supports a large change's direction, and not its size. The other quantities are unchecked.", "limits": "There is no silicon channel, gate metal or fixed charge, and the layer was put at the interface by hand. The potentials have no explicit long-range electrostatics. PET-MAD's energies favour large dipoles more than r²SCAN's do, so it probably exaggerates differences between layers. The slab's free faces can set its gap. The melt's height is fixed by an assumed volume for each oxide, which the added thickness mostly repeats.", "note": "This is one small glass. Its step scatters from glass to glass by 0.6 to 1.2 V, depending on the layer, so only the mean of many is a prediction. A state's shares are as the DFT code divides it among the atoms, and another division would give other shares.", "zero_of_the_shifts": "The blank only adds HfO₂ to HfO₂, which should shift nothing, yet its vacuum step lies 0.26 ± 0.05 V from that of the stack with no layer, for an unknown cause. So the zero of these shifts is unsure by about that much, and those from the blank were mostly more negative than the measured ones.", "threshold_shift_of_all_cells_V": {"mean": -0.512, "standard_error": 0.077, "cells": 128, "mean_from_the_stack_with_no_layer": -0.247}, "r2SCAN": {"vacuum_step_hafnia_less_silica_eV": -0.766, "slab_gap_eV": 4.078, "highest_filled_state_shares": {"O": 0.94, "Si": 0.04, "Hf": 0.01, "Mg": 0.01, "La": 0.0}, "lowest_empty_state_shares": {"O": 0.39, "Si": 0.0, "Hf": 0.61, "Mg": 0.0, "La": 0.0}, "threshold_shift_V": -0.861, "largest_force_left_eV_per_angstrom": 0.102, "dopants": {"La": {"effective_coordination_number": 5.18, "oxygen_bond_angstrom": 2.405, "share_of_its_oxygens_on_Si": 0.58, "share_of_its_oxygens_on_Hf": 0.53}, "Mg": {"effective_coordination_number": 4.26, "oxygen_bond_angstrom": 2.033, "share_of_its_oxygens_on_Si": 0.47, "share_of_its_oxygens_on_Hf": 0.63}}, "Si_O_Si_bridges": 38, "oxygens_on_one_Si": 20, "O_O_bonds": 0}, "structure_from_the_learned_potentials": {"cell_angstrom": [10.5, 10.5, 29.0], "elements": "O O O Si O Si Si Si O O O O O O Si O Si Si O O O O O O Si O Si O O Si Si Si O Si O O O Si Si O O O O O O O O Si O O O Si O Si O O O O O O Si O Si O Si O Si O Si O Si O O O O O O O Hf O O O O O O Hf Hf Hf O Hf O Hf O O Hf O O O O O O O O O O Hf O O Hf O O O O Hf O Hf Hf O O O O Hf O Hf O O Hf O O O Hf Hf O O Hf Hf Hf Hf O Hf Hf O O Hf Mg O O O Mg Mg O O La Mg La O O O La La O O", "tags": "101000111111111001111000110001010101111100111011101011100000001001110000112112112122122211111222121211211222112211112222212112211111212222212221111111111111111111", "positions_angstrom": [[9.277, 4.662, 13.918], [4.009, 0.845, 5.857], [1.87, 4.45, 16.187], [4.506, 9.771, 5.972], [3.148, 3.468, 6.325], [2.521, 4.906, 6.921], [3.179, 5.325, 9.857], [9.219, 2.914, 9.404], [6.22, 3.638, 9.116], [0.286, 2.727, 9.922], [10.337, 1.886, 13.166], [0.391, 0.287, 15.155], [6.365, 3.68, 14.566], [10.239, 9.637, 12.878], [4.529, 0.649, 14.008], [4.399, 2.02, 8.217], [7.486, 9.611, 6.164], [4.947, 2.788, 9.526], [5.843, 9.18, 17.894], [4.772, 1.647, 10.707], [9.992, 6.974, 12.821], [7.993, 0.663, 6.022], [10.472, 0.589, 6.407], [8.596, 8.468, 5.749], [4.829, 10.499, 10.987], [10.305, 4.531, 11.704], [9.773, 7.464, 6.305], [3.448, 8.718, 5.261], [9.188, 4.302, 8.435], [3.076, 3.747, 17.097], [3.411, 1.947, 6.92], [1.023, 3.721, 10.964], [0.634, 7.739, 5.416], [9.928, 0.452, 13.796], [2.069, 1.305, 7.578], [3.328, 10.347, 14.823], [4.276, 5.232, 13.81], [0.089, 8.288, 12.084], [5.966, 5.111, 13.846], [8.307, 3.109, 10.698], [2.666, 6.396, 6.213], [0.243, 10.16, 8.802], [9.951, 8.32, 10.562], [1.743, 8.014, 9.418], [6.415, 5.179, 12.278], [9.349, 5.873, 6.232], [5.898, 9.925, 9.912], [2.71, 8.12, 10.707], [1.715, 8.118, 11.997], [8.902, 1.745, 8.301], [4.166, 4.104, 10.426], [9.834, 4.478, 6.946], [3.582, 6.712, 10.62], [7.345, 0.111, 15.165], [8.318, 0.656, 13.944], [1.863, 9.152, 7.101], [10.144, 7.732, 7.882], [6.03, 9.548, 5.391], [9.42, 3.087, 6.141], [0.948, 4.583, 7.095], [9.185, 1.55, 6.7], [3.348, 5.159, 8.278], [10.438, 5.415, 13.066], [7.209, 9.273, 7.726], [2.166, 7.961, 5.987], [6.608, 6.046, 15.023], [0.233, 8.558, 9.146], [1.661, 4.975, 10.151], [1.078, 0.036, 7.463], [4.611, 9.432, 7.57], [5.838, 8.989, 8.524], [5.655, 7.423, 8.913], [1.319, 5.299, 13.876], [0.547, 9.6, 17.76], [1.621, 4.298, 23.686], [6.065, 2.831, 17.765], [1.639, 7.612, 15.489], [4.06, 0.789, 23.736], [9.573, 0.845, 17.829], [5.803, 0.798, 15.057], [1.656, 2.552, 21.73], [8.485, 4.369, 16.894], [1.62, 0.798, 23.683], [6.873, 7.793, 23.687], [0.493, 0.689, 20.051], [5.498, 4.292, 22.213], [0.249, 4.295, 22.211], [8.166, 6.041, 23.311], [0.062, 6.117, 18.218], [6.899, 2.757, 19.618], [6.098, 6.207, 17.782], [1.653, 6.137, 19.454], [4.431, 7.471, 16.075], [4.063, 4.291, 23.737], [5.497, 0.79, 22.214], [9.31, 0.794, 23.739], [5.586, 7.736, 20.046], [1.658, 9.543, 21.729], [8.635, 2.066, 19.008], [9.313, 4.293, 23.737], [7.151, 9.075, 15.048], [2.821, 6.324, 17.771], [9.629, 2.546, 21.921], [3.897, 2.092, 13.648], [4.336, 4.581, 16.47], [8.164, 9.541, 23.312], [9.634, 9.546, 21.923], [4.381, 2.541, 21.924], [6.88, 9.363, 19.612], [5.623, 4.336, 20.146], [6.908, 6.044, 21.728], [9.632, 6.044, 21.918], [2.996, 0.867, 19.376], [6.531, 4.39, 16.479], [8.112, 7.57, 19.687], [9.598, 8.022, 18.462], [8.163, 2.543, 23.314], [4.382, 9.54, 21.921], [6.909, 9.538, 21.73], [6.872, 4.295, 23.684], [1.622, 7.792, 23.68], [1.629, 2.41, 19.572], [1.659, 6.04, 21.725], [4.334, 7.66, 18.152], [3.1, 2.209, 16.552], [4.383, 6.041, 21.921], [0.247, 0.797, 22.214], [6.027, 0.776, 19.897], [8.724, 7.539, 16.784], [8.121, 4.473, 19.635], [1.903, 9.64, 19.51], [1.887, 9.459, 15.971], [9.314, 7.791, 23.733], [3.098, 9.382, 17.617], [0.25, 7.792, 22.209], [5.501, 7.79, 22.214], [2.914, 6.04, 23.309], [2.912, 2.542, 23.312], [4.062, 7.79, 23.737], [6.845, 5.948, 19.652], [2.914, 9.54, 23.311], [6.906, 2.541, 21.731], [6.87, 0.792, 23.684], [3.15, 6.103, 15.481], [9.641, 3.944, 18.582], [0.446, 2.398, 17.906], [8.657, 9.846, 18.846], [3.527, 9.516, 10.727], [3.968, 3.611, 12.429], [6.668, 7.653, 16.168], [8.103, 0.732, 16.483], [0.635, 4.266, 20.054], [1.716, 2.646, 14.468], [8.84, 3.162, 12.609], [9.956, 5.841, 15.917], [2.963, 7.874, 19.717], [0.503, 7.873, 20.031], [2.077, 3.174, 12.028], [6.778, 5.566, 10.036], [4.733, 0.832, 17.582], [2.893, 3.782, 18.701], [5.048, 10.436, 12.605]]}, "structure_after_r2SCAN": {"cell_angstrom": [10.5, 10.5, 29.0], "elements": "O O O Si O Si Si Si O O O O O O Si O Si Si O O O O O O Si O Si O O Si Si Si O Si O O O Si Si O O O O O O O O Si O O O Si O Si O O O O O O Si O Si O Si O Si O Si O Si O O O O O O O Hf O O O O O O Hf Hf Hf O Hf O Hf O O Hf O O O O O O O O O O Hf O O Hf O O O O Hf O Hf Hf O O O O Hf O Hf O O Hf O O O Hf Hf O O Hf Hf Hf Hf O Hf Hf O O Hf Mg O O O Mg Mg O O La Mg La O O O La La O O", "tags": "101000111111111001111000110001010101111100111011101011100000001001110000112112112122122211111222121211211222112211112222212112211111212222212221111111111111111111", "positions_angstrom": [[9.598, 4.374, 13.801], [4.009, 0.845, 5.857], [1.462, 4.386, 15.816], [4.506, 9.771, 5.972], [3.148, 3.468, 6.325], [2.521, 4.906, 6.921], [3.184, 5.318, 9.856], [9.185, 2.902, 9.385], [6.194, 3.658, 9.076], [0.257, 2.679, 9.81], [10.124, 1.721, 12.874], [0.106, 0.229, 14.94], [6.232, 3.674, 14.169], [9.913, 9.481, 12.785], [4.27, 0.602, 13.902], [4.399, 2.02, 8.217], [7.486, 9.611, 6.164], [4.941, 2.802, 9.524], [5.484, 9.036, 17.505], [4.761, 1.638, 10.681], [9.914, 6.854, 12.784], [7.993, 0.663, 6.022], [10.472, 0.589, 6.407], [8.596, 8.468, 5.749], [4.751, 10.489, 10.927], [10.241, 4.594, 11.463], [9.773, 7.464, 6.305], [3.448, 8.718, 5.261], [9.188, 4.302, 8.435], [2.643, 3.794, 16.82], [3.411, 1.947, 6.92], [0.961, 3.696, 10.834], [0.634, 7.739, 5.416], [9.642, 0.363, 13.585], [2.069, 1.305, 7.578], [3.053, 10.318, 14.705], [4.25, 5.272, 13.458], [-0.039, 8.192, 12.025], [5.908, 5.171, 13.531], [8.248, 3.07, 10.649], [2.666, 6.396, 6.213], [0.243, 10.16, 8.802], [9.871, 8.225, 10.492], [1.703, 7.981, 9.387], [6.578, 5.356, 12.072], [9.349, 5.873, 6.232], [5.868, 9.913, 9.906], [2.646, 8.115, 10.686], [1.598, 8.164, 11.95], [8.902, 1.745, 8.301], [4.128, 4.069, 10.422], [9.834, 4.478, 6.946], [3.516, 6.713, 10.63], [7.068, 0.027, 14.92], [8.047, 0.677, 13.74], [1.863, 9.152, 7.101], [10.144, 7.732, 7.882], [6.03, 9.548, 5.391], [9.42, 3.087, 6.141], [0.948, 4.583, 7.095], [9.185, 1.55, 6.7], [3.348, 5.159, 8.278], [10.542, 5.332, 12.869], [7.209, 9.273, 7.726], [2.166, 7.961, 5.987], [6.527, 6.021, 14.784], [0.212, 8.558, 9.136], [1.665, 4.932, 10.066], [1.078, 0.036, 7.463], [4.611, 9.432, 7.57], [5.838, 8.989, 8.524], [5.655, 7.423, 8.913], [1.537, 5.39, 13.418], [0.173, 9.436, 17.472], [1.134, 4.164, 23.319], [5.679, 2.727, 17.408], [1.243, 7.548, 15.159], [3.573, 0.655, 23.369], [9.25, 0.716, 17.659], [5.542, 0.75, 14.947], [1.169, 2.418, 21.363], [8.078, 4.308, 16.564], [1.133, 0.664, 23.316], [6.386, 7.659, 23.32], [0.027, 0.59, 19.648], [5.011, 4.159, 21.846], [-0.238, 4.161, 21.844], [7.679, 5.908, 22.944], [-0.342, 6.049, 17.83], [6.474, 2.643, 19.268], [5.647, 6.055, 17.432], [1.258, 5.936, 19.042], [4.076, 7.42, 15.681], [3.576, 4.157, 23.37], [5.01, 0.657, 21.847], [8.824, 0.66, 23.372], [5.118, 7.618, 19.674], [1.171, 9.409, 21.362], [8.227, 1.991, 18.693], [8.826, 4.159, 23.37], [6.839, 9.016, 14.63], [2.439, 6.225, 17.331], [9.142, 2.412, 21.554], [3.657, 2.052, 13.592], [3.936, 4.476, 16.074], [7.677, 9.407, 22.945], [9.147, 9.412, 21.556], [3.894, 2.407, 21.556], [6.451, 9.233, 19.26], [5.158, 4.203, 19.777], [6.421, 5.91, 21.361], [9.145, 5.91, 21.55], [2.552, 0.751, 19.105], [6.14, 4.292, 16.16], [7.652, 7.433, 19.384], [9.167, 7.924, 18.228], [7.676, 2.409, 22.947], [3.896, 9.406, 21.554], [6.422, 9.404, 21.363], [6.385, 4.161, 23.317], [1.135, 7.658, 23.313], [1.217, 2.308, 19.215], [1.172, 5.906, 21.358], [3.933, 7.527, 17.78], [2.673, 2.198, 16.482], [3.896, 5.907, 21.554], [-0.24, 0.663, 21.846], [5.579, 0.648, 19.51], [8.202, 7.574, 16.563], [7.664, 4.368, 19.273], [1.5, 9.471, 19.205], [1.528, 9.344, 15.723], [8.827, 7.658, 23.366], [2.726, 9.27, 17.361], [-0.238, 7.658, 21.842], [5.014, 7.657, 21.847], [2.426, 5.906, 22.942], [2.426, 2.409, 22.945], [3.576, 7.656, 23.37], [6.379, 5.822, 19.304], [2.427, 9.406, 22.944], [6.419, 2.408, 21.364], [6.382, 0.658, 23.317], [2.793, 6.026, 15.067], [9.201, 3.84, 18.216], [0.056, 2.299, 17.562], [8.271, 9.739, 18.672], [3.45, 9.516, 10.628], [3.785, 3.57, 12.403], [6.233, 7.687, 15.829], [7.845, 0.517, 16.261], [0.132, 4.133, 19.701], [1.387, 2.476, 14.308], [8.652, 3.062, 12.555], [9.349, 5.951, 15.573], [2.518, 7.672, 19.35], [0.079, 7.75, 19.719], [1.923, 3.075, 11.933], [6.919, 5.614, 9.864], [4.312, 0.72, 17.294], [2.353, 3.932, 18.43], [4.867, 10.394, 12.548]]}, "run_times": ["melt and quench of 2 cells with the learned potential PET-MAD, 64 runs (162 atoms): 2,331 to 4,431 s each on 4 vCPUs (AMD EPYC, Intel Xeon).", "r²SCAN relaxation, 128 runs (162 atoms): 132 to 919 s each on 16 vCPUs (AMD EPYC, Intel Xeon).", "HSE06 single point, 4 runs (162 atoms): 407 to 680 s each on 16 vCPUs (AMD EPYC, Intel Xeon)."]}